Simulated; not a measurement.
{"formula": "C10H8CoN14", "space_group": "C2/c", "property": "orbital make-up of the electronic states", "method": {"name": "r²SCAN+rVV10, with Löwdin's projections of the states", "program": "our DFT code", "known_error": "In our tests on 61 crystals, our DFT code and VASP agreed within 0.05 eV on a centre and 1 point on a share nine times in ten, but another choice of orbitals often changes a share by 10 to 60% of itself, and typically moves a centre by 0.1 eV, or by 0.3 for an early metal's d and 0.7 for a metal's p."}, "notes": ["Our DFT code projects the states on free atoms' orbitals, made orthogonal by Löwdin's method, and our own script averages over energy, so counts and shares are approximate.", "A shell's centre is the mean energy of the middle 80% of its filled states, over all its element's atoms, and its marks are the means around their 10% and 90% points. Its count includes its share of the bonds, so a formally empty shell has one too.", "What a shell has below the lowest energy that is counted, as in the 2s bands of N, O and F, is left out, so its count can be short.", "Energies are from the valence-band top, and states are counted down to −12 eV. A shell may have gaps between its marks, so its centre is a mean and needn't be a level. Weight in a distant band can pull a mark far out, and the centre too.", "The shares of the highest filled and the lowest empty state are means over any states that are degenerate with them. Those within 0.3 eV can differ, since a flatter band nearby can outweigh that state.", "The rest of the states lies in shells that aren't named, such as most elements' outer s, or in no orbital, as between the atoms. Most metals' empty p shells aren't projected on, so their neighbours' counts and shares take in part of that weight.", "The remaining notes are on the crystal's structure and ground state.", "Without a U, the gap in r²SCAN+rVV10 of a compound with moments on an open d shell can be several times too narrow.", "r²SCAN+rVV10 can choose the wrong magnetic order, or give one to a crystal that really has none."], "caution": "The crystal's structure or ground state is in some doubt; see the notes after the results.", "structure": {"cell": {"a": 14.563, "b": 8.767, "c": 13.333, "beta": 119.99}, "sites": [["Co", "4c", 0.25, 0.25, 0], ["C", "8f", 0.0297, 0.1154, 0.8939], ["C", "8f", 0.0483, 0.0025, 0.6522], ["C", "8f", 0.0811, 0.1749, 0.4116], ["C", "8f", 0.1307, 0.4212, 0.7561], ["C", "8f", 0.1385, 0.4377, 0.1167], ["N", "8f", 0.0242, 0.143, 0.1448], ["N", "8f", 0.087, 0.4847, 0.6552], ["N", "8f", 0.1101, 0.3207, 0.425], ["N", "8f", 0.1312, 0.076, 0.9446], ["N", "8f", 0.1594, 0.0685, 0.4553], ["N", "8f", 0.1587, 0.3575, 0.8435], ["N", "8f", 0.1754, 0.3667, 0.0719], ["H", "8f", 0.0129, 0.2359, 0.8905], ["H", "8f", 0.0526, 0.401, 0.3945], ["H", "8f", 0.132, 0.033, 0.6972], ["H", "8f", 0.1875, 0.3542, 0.4655]], "relaxed_in": "r²SCAN+rVV10", "starting_structure": "a measured one from the Crystallography Open Database"}, "values": {"filled_shells": {"Co 3d": {"electrons_per_atom": 7.2, "centre_eV": -1.91, "lower_mark_eV": -5.6, "upper_mark_eV": -0.1}, "C 2p": {"electrons_per_atom": 2.1, "centre_eV": -5.7, "lower_mark_eV": -9.0, "upper_mark_eV": -2.6}, "N 2p": {"electrons_per_atom": 3.4, "centre_eV": -4.48, "lower_mark_eV": -8.3, "upper_mark_eV": -1.2}, "H 1s": {"electrons_per_atom": 0.5, "centre_eV": -7.27, "lower_mark_eV": -9.3, "upper_mark_eV": -4.5}}, "shares_within_0.3_eV_of_the_valence_band_top_percent": {"Co 3d": 67, "N 2p": 19, "C 2p": 6, "H 1s": 1, "the rest": 7}, "shares_within_0.3_eV_of_the_conduction_band_bottom_percent": {"Co 3d": 86, "C 2p": 7, "N 2p": 6, "the rest": 1}, "shares_of_the_highest_filled_state_percent": {"Co 3d": 77, "N 2p": 14, "C 2p": 7, "the rest": 2}, "shares_of_the_lowest_empty_state_percent": {"Co 3d": 85, "C 2p": 8, "N 2p": 6, "the rest": 1}}, "ground_state": {"method": "r²SCAN+rVV10", "program": "our DFT code", "energy_above_hull_meV_per_atom": 269, "magnetic_order": "antiferromagnetic", "kind_of_order_is_decided_in_this_method": false}, "notes_on_the_results": {"notes": ["The remaining notes are on the crystal's structure and ground state.", "The magnetic order is undecided, since the lowest states are too close to rank with confidence.", "The gap depends on the order: in r²SCAN+rVV10 and on the same k-points, another state, with a net moment of 3.0 μB per formula unit, has a gap that is 0.28 eV narrower."]}, "run_times": {"this_property": ["Our DFT code, r²SCAN+rVV10 single point with density of states (66 atoms, 4×4×4 k-mesh, 8×8×8 k-mesh for the density of states, spin-polarised): 14 min on 16 vCPUs (AMD EPYC)."]}}